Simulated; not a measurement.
{"formula": "MoSe2", "space_group": "P6_3/mmc", "property": "point defect", "of": {"defect": "interstitial H"}, "method": {"name": "HSE06 supercell at one k-point, with the atoms relaxed from where r²SCAN+rVV10 left them after a search in PBEsol, and corrected for its size, with r²SCAN+rVV10's changes of energy in a larger supercell of 114 atoms", "program": "VASP 6.6.1, with our DFT code for the band gap and the permittivities, and pydefect 0.10.1 for the correction", "known_error": "This sort of defect wasn't checked systematically, but donors' levels deeper than 0.1 eV were 0.3 eV from measured ones on average, and anion vacancies' 0.5 eV; those tests had no larger supercell and no relaxation in the hybrid."}, "notes": ["Charges from +1 to −1 were calculated, in a supercell of 54 atoms whose images lie 9.9 Å apart. There, at one mean-value k-point, away from Γ, VASP relaxed 14 defect structures with PBEsol, and then, with r²SCAN+rVV10, the best at each charge that the defect held. A relaxation stops, often at its first step in the second functional, once it is predicted to gain under 4 meV more in the first or 8 meV in the second, and that gain is counted. One that runs out of steps may have up to 50 meV left. The size correction (after Kumagai and Oba) uses a static permittivity of 6.8 to 16.4 by axis.", "Only the nearest neighbours are listed, so longer bonds may be left out."], "caution": "The crystal's structure or ground state is in some doubt; see the notes after the results.", "values": {"host_band_gap_eV": 1.41, "stable_charges": [1, 0], "transition_levels": [{"charges": "+1/0", "above_valence_band_eV": 0.96, "below_conduction_band_eV": 0.46}], "capture_of_a_carrier": {"charge_before": 0, "captures": "hole", "zero_phonon_line_eV": 0.96, "relaxation_energy_eV": 0.38, "mean_phonon_energy_meV": 44, "huang_rhys_factor": 8.6, "classical_barrier_to_nonradiative_capture_eV": 0.22, "emission_peak_if_radiative_eV": 0.57, "emission_width_at_300_K_eV": 0.37}}, "structure": {"cell": {"a": 3.305, "c": 13.092}, "sites": [["Mo", "2c", "1/3", "2/3", 0.25], ["Se", "4f", "1/3", "2/3", 0.6234]], "relaxed_in": "r²SCAN+rVV10", "starting_structure": "a calculated one from the Materials Project"}, "ground_state": {"method": "r²SCAN+rVV10", "program": "our DFT code", "energy_above_hull_meV_per_atom": 0, "magnetic_order": "none"}, "notes_on_the_results": {"notes": ["VASP then relaxed the perfect cell and four of the defect's structures in HSE06, on the same lattice but without dispersion forces. The perfect cell's atoms moved by up to 0.02 Å, which gained 0.18 eV, and the defect's structures were given the same moves beforehand. The valence-band top is the perfect cell's highest level, moved by r²SCAN's step from its k-point to the true top. The gap of 1.41 eV is HSE06's by our DFT code on r²SCAN's structure, plus the 0.02 eV by which relaxing widened it at the cell's k-point.", "With r²SCAN+rVV10, VASP also relaxed the states that are stable or nearly so in a larger supercell, of 114 atoms whose images lie 14.4 Å apart, and corrected them likewise. That changed their energies by −0.02 eV at +1, +0.04 eV at 0 and −0.03 eV at −1. HSE06 wasn't run in that cell, and its energies at those charges are given the same changes.", "As the Fermi level rises through the gap, the defect's charge goes from +1 to 0. (+1/0) lies 0.96 eV above the valence-band top and 0.46 eV below the conduction-band bottom. No negative state was found to be stable in the gap (though the crossing (0/−1) lies only 0.16 eV inside the conduction band).", "Counting from the valence-band top, the study from r²SCAN+rVV10's energies, in HSE06's gap of 1.39 eV on r²SCAN's structure, has (+1/0) at 1.05 eV; (0/−1) at 1.39 eV.", "At a charge of +1, it has 3 Mo at 1.88 to 1.92 Å. At a charge of 0, with one unpaired electron and 65% of the atoms' spin on one Mo, it has 2 Mo at 1.82 Å.", "At a charge of −1 it can rearrange, but the best such structure that was found misses being stable by 0.16 eV where it comes nearest: it has 2 Mo at 1.78 to 1.83 Å.", "The defect's own relaxation in HSE06 gained 0.00 eV at +1, 0.05 eV at 0 and 0.06 eV at −1.", "From H₂ gas at 1000 K and 1 bar, whatever else that would form, H⁺ costs 1.04 eV with the Fermi level at the valence-band top.", "At a charge of 0 the defect can capture a hole from the valence-band top, which frees 0.96 eV. The atoms then move, by 3.0 amu^½ Å in mass-weighted distance, and give 0.38 eV to phonons, so the emission peaks at 0.57 eV. By the forces that set off that motion, the phonons' mean energy is 44 meV, and so the Huang–Rhys factor is 8.6. That makes the band 0.30 eV wide at half its height in the cold, and 0.37 eV at 300 K. The two states' parabolas cross 0.22 eV up, which is the classical barrier to capture without light. Any error in HSE06's gap passes into these energies. Stiff modes rule the phonons' mean energy, so the Huang–Rhys factor is a lower bound. In our one test, HSE06 put the emission of C in GaN 0.6 eV too low.", "The remaining notes are on the crystal's structure and ground state.", "At its size, the gap in r²SCAN+rVV10 is typically 20 to 40% too narrow, by our tests, and can be under half the real one."]}, "run_times": {"this_property": ["Our DFT code, r²SCAN single point, 2 runs (6 atoms): 9 s (98 k-points) and 13 s (363 k-points) on 4 vCPUs (Intel Xeon).", "Our DFT code, r²SCAN single point with band energies, 3 runs (6 atoms): from 6 s (243 k-points, bands at 4 k-points) to 12 s (98 k-points, bands at 18 k-points) on 4 vCPUs, summing to 26 s.", "Our DFT code, HSE06 single point with band energies (6 atoms, 128 k-points, bands at 3 k-points): 28 s on 16 vCPUs (AMD EPYC).", "Our DFT code, r²SCAN DFPT Γ-point phonons, permittivity and Born charges with their ground state (6 atoms, 300 k-points, 300-point k-mesh for the density and further k-points of its own for the field's response): 25 s on 16 vCPUs (AMD EPYC).", "pydefect, finite-size charge corrections, 29 runs: 2 to 6 s each on 4 vCPUs, summing to 82 s.", "Its runs, timed or not, include those on the perfect crystal, and the semilocal search for the defect's structures."]}}